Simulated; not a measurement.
{"formula": "MnCoGe4", "space_group": "I4/m", "property": "magnetocrystalline anisotropy and orbital moments", "method": {"name": "r²SCAN with spin–orbit coupling, in the projected form, by second variation, summed by tetrahedra, without the spins' canting", "program": "dft", "known_error": "On 20 ferromagnetic metals in our tests, given their measured structures and orders, it had the measured easy direction for 16 and the anisotropy constant within a factor of two for 10, but another order can reverse its sign. r²SCAN has no unique form for spins that can tilt. On 60 random magnets with small cells, in the DFT code but with smearing, older PAW data and coarser k-meshes, the spin–orbit part in its multicollinear form, which we trust less, differed from the projected form's by a median of 21%, and had the other sign for 6."}, "notes": ["The remaining notes are on the crystal's structure and ground state.", "r²SCAN puts the magnetic metals Cr, Fe and Co too low in energy beside many of their compounds, so one that has been made can seem unstable, most of all where that element is among its competing phases.", "r²SCAN can give a metal moments that are too large, or that the real one lacks, and can choose the wrong order."], "caution": "The crystal's structure or ground state is in some doubt; see the notes after the results.", "structure": {"cell": {"a": 5.869, "c": 10.531}, "sites": [["Mn", "2a", 0, 0, 0], ["Mn", "2b", 0, 0, 0.5], ["Co", "4e", 0, 0, 0.2389], ["Ge", "16i", 0.1496, 0.3409, 0.3634]], "relaxed_in": "r²SCAN", "starting_structure": "a calculated one from the Alexandria database"}, "values": {"anisotropy_constant_MJ_per_m3": -0.79, "anisotropy_energy_meV_per_magnetic_atom": -0.22, "easy_plane_at_right_angles_to": "c", "direction_is_clear_of_the_k_point_error": true, "spin_magnetisation_T": 0.12, "orbital_moments_μB": {"spins along c": {"Mn1": 0.008, "Mn2": 0.015, "Co": 0.023}, "spins along a": {"Mn1": 0.02, "Mn2": 0.015, "Co": 0.038}}}, "ground_state": {"method": "r²SCAN", "program": "dft", "energy_above_hull_meV_per_atom": 163, "magnetic_order": "ferrimagnetic"}, "notes_on_the_results": {"notes": ["In the calculated order, spins are parallel out to 2.52 Å, and opposed in all of the Co–Mn2 pairs at 2.75 Å. An element's sites are numbered as they come in the structure. The real crystal's pattern can be another.", "Spin–orbit coupling is added to the collinear state by second variation. In r²SCAN the spin moments within atomic spheres are Mn1 3.58, Mn2 −3.35, Co 0.79 μB. The magnetic atoms are taken to be those of Mn1, Mn2 and Co.", "The spins lie in the plane at right angles to c. Along c they cost 0.224 meV per magnetic atom more, so K = −0.79 MJ/m³, to within about 0.01 from the k-points and how they are summed.", "In meV per magnetic atom, the energy along a less that along c is made of −0.231 from spin–orbit coupling in second variation with smearing, −0.005 from removing the smearing and +0.011 from the dipolar fields between the atoms (without a sample's shape). Half the change in each element's spin–orbit energy is Mn −0.112, Co −0.090, Ge −0.028. That splits what two elements cause together equally between them, and would add up to the first part if second order were exact.", "Orbital moments are means over a site's atoms, projected on orthogonalised (Löwdin) atomic orbitals, in second variation, and positive where parallel to the atom's spin.", "The anisotropy field 2|K|/M would be 17.1 T, but no field, magnetic hardness or energy product is given as a value where μ₀M is under 0.2 T.", "The dipolar part is summed over the spin density of the run without spin–orbit coupling. It leaves out each atom's field on itself, taking an atom to be all the points that lie nearest to it. With touching spheres as the atoms, it would be +0.010 meV per magnetic atom, in place of +0.011.", "In its projected form, r²SCAN sees the spin density only along the direction that is being tested, so a tilt of the spins away from that direction has no exchange field. Symmetry lets the spins cant when they lie along some of these directions. The projected form leaves out the energy of that canting, which can exceed the whole anisotropy, and reverse its sign.", "The finest k-mesh has 1,960 points. The directions' energies are summed on it by tetrahedra, which have no smearing but converge more slowly with the k-mesh. The density, the spin and orbital moments and the elements' shares have a Gaussian smearing of 0.1 eV. The PAW data and the cutoff, of 561 eV, are the defaults of the DFT code.", "The anisotropy is for 0 K, and includes the dipolar energy. We haven't tested the orbital moments against measurements. The anisotropy belongs to the distorted crystal, and can be quite different in space group I4/mcm, with which the relaxation began.", "The remaining notes are on the crystal's structure and ground state.", "The crystal's relaxation began in space group I4/mcm with 12 atoms in the primitive cell, and didn't keep that symmetry.", "Against the structure on which the magnetic orders were first compared, the lowest one's relaxation strains the crystal by up to 2.2% and shifts atoms by up to 0.11 Å."]}, "run_times": {"this_property": ["r²SCAN single point (12 atoms, 245 k-points, spin-polarised): 30 s on 4 vCPUs (Intel Xeon).", "NumPy and SciPy, dipolar sum over the spin density: 8 s on 4 vCPUs (Intel Xeon).", "r²SCAN single point with force-theorem magnetic anisotropy, continued from the converged state (12 atoms, 245 k-points, 1,960-point k-mesh for the non-self-consistent bands, spin-polarised): 4.0 min on 4 vCPUs (Intel Xeon).", "Together these used 19 vCPU-minutes."]}}